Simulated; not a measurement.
{"formula": "Li6CaCl8", "space_group": "Fm-3m", "property": "Bader charges", "method": {"name": "r²SCAN, with Bader's analysis of the density", "program": "our DFT code", "known_error": "In our tests on over 100 crystals, our DFT code's and VASP's mean charges of an element differed by 0.01 e in the median, and by about 0.3 e at most, in perchlorates, where our DFT code's match a calculation with all the electrons."}, "notes": ["A Bader charge is not an oxidation state: in a salt it's usually smaller, and in an alloy it also counts how the atoms share the space.", "Our own script averages the atoms' charges, and gives any maximum of the density on a bond between two like atoms of a non-metal or metalloid to those atoms.", "The remaining notes are on the crystal's structure and ground state.", "The gap of a halide in r²SCAN is typically 25 to 35% too narrow, by our tests."], "structure": {"cell": {"a": 10.447}, "sites": [["Li", "24d", 0, 0.25, 0.25], ["Ca", "4a", 0, 0, 0], ["Cl", "8c", 0.25, 0.25, 0.25], ["Cl", "24e", 0.2545, 0, 0]], "relaxed_in": "r²SCAN", "starting_structure": "a calculated one from the Alexandria database"}, "values": {"mean_charges_e": {"Li": 0.92, "Ca": 1.55, "Cl": -0.88}, "mean_basin_volumes_Å3": {"Li": 3.8, "Ca": 12.0, "Cl": 31.3}}, "ground_state": {"method": "r²SCAN", "program": "our DFT code", "energy_above_hull_meV_per_atom": 34, "magnetic_order": "none"}, "run_times": {"this_property": ["Our DFT code, r²SCAN single point with Bader charges (15 atoms, 5×5×5 k-mesh): 10 s on 4 vCPUs (Intel Xeon)."]}}